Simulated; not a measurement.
{"formula": "Mg4ZrZn5", "space_group": "P4/mmm", "property": "optical response and colour of a metal", "method": {"name": "r²SCAN", "program": "dft", "known_error": "In our tests on 21 metals, its reflectance near 633 nm missed the measured one by 4 percentage points in the median, but by 19 to 28 in copper, TiN and AuAl₂, and in an earlier test by 38 in VN."}, "notes": ["The spectrum is that of independent particles, without local fields or spin–orbit coupling. The free electrons' damping isn't calculated, but taken as 0.1 eV. The transitions between bands are smeared by 0.1 eV, and their lifetimes, which would smooth peaks and dips, are left out.", "A reflectance is a flat surface's at normal incidence, and the colour is that of its mirror reflection in daylight. They and ε are means over polarisations. The film is free-standing and has that mean ε, and the sunlight is AM1.5G. The sphere is far smaller than the wavelength, and a value for a range is a mean over photon energy.", "The lowest plasmon is taken as the first energy at which ε₁ rises through zero with an ε₂ under 2, or under 5 if that zero is sharp. The strongest peak of energy loss can lie far higher. Over 8 eV ε₁ often grazes zero, so the plasmon can be many eV wide, and another zero could have counted. Its energy hasn't been tested against measurement."], "structure": {"cell": {"a": 3.223, "c": 16.802}, "sites": [["Mg", "2g", 0, 0, 0.2037], ["Mg", "2g", 0, 0, 0.4014], ["Zr", "1a", 0, 0, 0], ["Zn", "1d", 0.5, 0.5, 0.5], ["Zn", "2h", 0.5, 0.5, 0.1064], ["Zn", "2h", 0.5, 0.5, 0.3022]], "relaxed_in": "r²SCAN", "starting_structure": "a calculated one from the Alexandria database"}, "values": {"unscreened_plasma_energy_of_free_electrons_eV": 5.34, "least_unscreened_plasma_energy_over_polarisations_eV": 4.1, "polarisation_of_plasmon_and_onset": "across c", "lowest_plasmon_eV": 13.45, "interband_onset_eV": null, "reflectance_percent": {"450 nm": 70, "550 nm": 72, "633 nm": 74, "650 nm": 75}, "permittivity_at_633_nm": {"ε1": -19, "ε2": 24}, "interband_ε2": {"0.5 eV": 122, "0.75 eV": 96, "1 eV": 66, "1.25 eV": 45, "1.5 eV": 39, "2 eV": 23, "3 eV": 12, "5 eV": 2.6}, "plasmonic_quality_−ε1/ε2_at_633_nm": 0.8, "colour_CIELAB": {"L*": 88, "a*": 1, "b*": 2, "C*": 2}, "sunlight_absorbed_by_an_opaque_piece_percent": 24, "daylight_through_a_10_nm_film_percent": 18, "width_of_hyperbolic_range_eV": 0.0, "absorption_of_a_small_sphere_in_water_um2_per_um3": {"400 to 700 nm": 11, "700 to 1350 nm": 2.4}, "mean_interband_ε2_from_800_to_2500_nm": 70}, "ground_state": {"method": "r²SCAN", "program": "dft", "energy_above_hull_meV_per_atom": 68, "magnetic_order": "none"}, "notes_on_the_results": {"notes": ["The free electrons' plasma energy is 5.34 eV (5.9 across c and 4.1 along c). The plasmon is given for light polarised across c, where the crystal conducts best. With the transitions between bands, the lowest plasmon lies at 13.45 eV, where that polarisation's ε₁ rises through zero and ε₂, with the free electrons' part, is 0.38.", "For light polarised across c, the ε₂ of the transitions between bands is already over 1 at 0.3 eV, the lowest energy that is looked at, so no onset is given. A clear window, in which it stays under 1 just above the plasmon, is looked for only where the plasmon lies under 5 eV.", "The absorption of a small sphere of it in water has no strong, clear peak between 0.5 and 5 eV, but rises to 115 μm² per μm³ by 5 eV. The sphere's plasmon needs ε₁ near −3.5 and a small ε₂."]}, "run_times": {"this_property": ["r²SCAN single point with independent-particle optics (10 atoms, 392 k-points, 115 bands, k·p interpolation between the k-points): 94 s on 4 vCPUs (AMD EPYC)."]}}